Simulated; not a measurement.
{"formula": "ZrTi2", "space_group": "Cmcm", "property": "magnetic moments under pressure", "method": {"name": "r²SCAN, from cells of slightly less and more volume with the shape and atoms relaxed, at 0 K", "program": "dft", "known_error": "In our tests of r²SCAN on three strongly magnetic metals, the net moment's fall with pressure was within 12% of the measured one in two of them, but three times too small in YFe₂, and in 29 crystals whose d ln m/d ln V was 1 or more, another meta-GGA found no magnetic order in half, and typically differed by a factor of two in the rest."}, "caution": "The crystal's structure or ground state is in some doubt; see the notes after the results.", "structure": {"cell": {"a": 9.351, "b": 5.201, "c": 4.795}, "sites": [["Zr", "4c", 0, 0.1959, 0.25], ["Ti", "8g", 0.1775, 0.6692, 0.25]], "relaxed_in": "r²SCAN", "starting_structure": "a calculated one from the Open Quantum Materials Database"}, "values": {"log_moment_slope_with_log_volume": 22.3, "hydrostatic_bulk_modulus_GPa": 88.5}, "ground_state": {"method": "r²SCAN", "program": "dft", "energy_above_hull_meV_per_atom": 47, "magnetic_order": "antiferromagnetic", "kind_of_order_is_decided_in_this_method": false}, "notes_on_the_results": {"notes": ["With 2% less and more volume (steps of 0.02 in ln V), and the shape and atoms relaxed, in the same magnetic order, the pressure changes by +1.83 and −1.70 GPa, which is a bulk modulus of 88.5 GPa. Each 1% of volume changes a by 0.42%, b by 0.23% and c by 0.35%.", "The integral of the spin density's size, which is 0.38 μB per atom, changes by −54.40% when squeezed and by +34.62% when stretched, so d ln m/d ln V is 22.25.", "The remaining notes are on the crystal's structure and ground state.", "Another structure of this formula, one from the Materials Project in space group P6/mmm, lies 15 meV per atom below the crystal.", "The magnetic order is undecided, since the lowest states are too close to rank with confidence. DFT often gives a metal weak moments that the real one lacks, so this one's may not be real."]}, "run_times": {"this_property": ["r²SCAN relaxation in a fixed cell, 10 runs (6 atoms, 768 k-points, spin-polarised): from 25 s (1 step) to 55 s (4 steps) on 16 vCPUs, summing to 6.4 min."]}}